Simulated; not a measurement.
{"formula": "KCd2GaO4", "space_group": "I-42m", "property": "band gap", "method": {"name": "HSE06, without phonons or spin–orbit coupling, but for the values that name the coupling", "program": "dft", "known_error": "In our tests on 31 oxides and halides of Zn, Cd, Ga, In, Ge, Sn or Sb, HSE06's gap was nearly always narrower than the measured one, by 0.55 eV on average."}, "notes": ["Coordinates of k are in the reciprocal axes of the conventional cell."], "values": {"band_gap_eV": 2.38, "gap_type": "indirect, but nearly direct", "valence_top_at": "zone-boundary point k = (0.5, 0, 0.5)", "conduction_bottom_at": "Γ", "least_direct_gap_eV": 2.4, "least_direct_gap_at": "Γ", "band_gap_with_spin_orbit_eV": 2.38}, "structure": {"cell": {"a": 5.634, "c": 7.488}, "sites": [["K", "2a", 0, 0, 0], ["Cd", "4d", 0, 0.5, 0.25], ["Ga", "2b", 0, 0, 0.5], ["O", "8i", 0.1937, 0.1937, 0.3634]], "relaxed_in": "r²SCAN", "starting_structure": "a calculated one from the Alexandria database"}, "ground_state": {"method": "r²SCAN", "program": "dft", "energy_above_hull_meV_per_atom": 56, "band_gap_eV": 1.42, "magnetic_order": "none"}, "notes_on_the_results": {"notes": ["Spin–orbit coupling doesn't change the gap in r²SCAN on this structure, and so is taken not to change HSE06's."]}, "run_times": {"this_property": ["HSE06 single point with band energies (8 atoms, 5×5×5 k-mesh, bands at 4 k-points): 35 s on 16 vCPUs (Intel Xeon).", "r²SCAN+SOC single point with band energies (8 atoms, 75 k-points, with a search for the band edges over many further k-points): 17 s on 16 vCPUs (Intel Xeon).", "Together these used 14 vCPU-minutes.", "Of these, the runs added for a study of the band edges with spin–orbit coupling (methods run: r²SCAN+SOC) used 4.5 vCPU-minutes.", "A calculation may also rest on runs that weren't added for it."]}}